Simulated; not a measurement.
{"formula": "CsHoSiS4", "space_group": "P2_12_12_1", "property": "infrared spectrum", "method": {"name": "r²SCAN+rVV10, from the harmonic vibrations at Γ and the Born charges, with the response to a field in r²SCAN", "program": "our DFT code", "known_error": "In our tests of r²SCAN on 200 measured infrared and Raman lines of 41 crystals, half of the frequencies were within 1.6% and nine in ten within 7%, soft ones worst, but no intensity was compared with a measurement; none of those tests used our PAW files with 4f in the core."}, "notes": ["By symmetry, the optical modes are 21A, seen in Raman spectra alone; and 20B1 + 20B2 + 20B3, seen in both Raman and infrared spectra.", "Only a few kinds of bond are examined in naming a mode's motion, so it may also stretch others.", "The lines are at their harmonic, transverse frequencies. Stability away from Γ wasn't calculated. Intensities are areas, averaged over directions and for a mole of the formula as it's written. A relative one has the largest as 100, and is null where symmetry forbids the line. Brackets give the direction of the field that is absorbed. Only the main shares of the kinetic energy are given.", "The remaining notes are on the crystal's structure and ground state.", "Ho is calculated as trivalent, with its 4f electrons held in the core, so their moment and levels are left out. Its PAW file is pslibrary's, regenerated with an added f projector that was set by agreement with VASP.", "The gap in r²SCAN+rVV10 is usually too narrow, but the 4f levels that are left out, above all Pr's and Tb's, can really lie inside a wide gap, and make the real one narrower still."], "caution": "Some of these results are doubtful; see the notes after them.", "structure": {"cell": {"a": 6.283, "b": 6.644, "c": 17.547}, "sites": [["Cs", "4a", -0.0002, 0.0101, 0.0311], ["Ho", "4a", 0.2076, 0.5183, 0.7281], ["Si", "4a", 0.2099, 0.0202, 0.3328], ["S", "4a", 0.0564, 0.5154, 0.0952], ["S", "4a", 0.0648, 0.7469, 0.8533], ["S", "4a", 0.1029, 0.246, 0.8443], ["S", "4a", 0.1072, 0.0756, 0.2198]], "relaxed_in": "r²SCAN+rVV10", "starting_structure": "a measured one from the Crystallography Open Database"}, "values": {"infrared_active_lines": 60, "strongest_line_cm-1": 501, "its_intensity_km_per_mol": 399, "total_intensity_km_per_mol": 2144, "highest_polar_longitudinal_frequency_cm-1": 589, "lines": [{"frequency_cm-1": 19, "symmetry": "B1 (∥ c)", "relative_intensity": 0, "raman_active": true, "kinetic_energy": "Ho 52%, S 38%"}, {"frequency_cm-1": 25, "symmetry": "A", "relative_intensity": null, "raman_active": true, "kinetic_energy": "Ho 48%, S 32%"}, {"frequency_cm-1": 31, "symmetry": "A", "relative_intensity": null, "raman_active": true, "kinetic_energy": "Cs 99%"}, {"frequency_cm-1": 37, "symmetry": "B3 (∥ a)", "relative_intensity": 2, "raman_active": true, "kinetic_energy": "Cs 69%, Ho 18%"}, {"frequency_cm-1": 40, "symmetry": "B2 (∥ b)", "relative_intensity": 0, "raman_active": true, "kinetic_energy": "Cs 99%"}, {"frequency_cm-1": 41, "symmetry": "B1 (∥ c)", "relative_intensity": 0, "raman_active": true, "kinetic_energy": "Cs 98%"}, {"frequency_cm-1": 43, "symmetry": "B1 (∥ c)", "relative_intensity": 0, "raman_active": true, "kinetic_energy": "Cs 91%"}, {"frequency_cm-1": 50, "symmetry": "B3 (∥ a)", "relative_intensity": 0, "raman_active": true, "kinetic_energy": "Ho 52%, S 30%"}, {"frequency_cm-1": 54, "symmetry": "B2 (∥ b)", "relative_intensity": 0, "raman_active": true, "kinetic_energy": "Cs 63%, Ho 25%"}, {"frequency_cm-1": 55, "symmetry": "B3 (∥ a)", "relative_intensity": 0, "raman_active": true, "kinetic_energy": "Cs 82%"}, {"frequency_cm-1": 58, "symmetry": "A", "relative_intensity": null, "raman_active": true, "kinetic_energy": "Cs 80%"}, {"frequency_cm-1": 66, "symmetry": "A", "relative_intensity": null, "raman_active": true, "kinetic_energy": "Cs 93%"}, {"frequency_cm-1": 70, "symmetry": "B3 (∥ a)", "relative_intensity": 0, "raman_active": true, "kinetic_energy": "Cs 94%"}, {"frequency_cm-1": 81, "symmetry": "B2 (∥ b)", "relative_intensity": 0, "raman_active": true, "kinetic_energy": "Ho 53%, Cs 34%"}, {"frequency_cm-1": 82, "symmetry": "A", "relative_intensity": null, "raman_active": true, "kinetic_energy": "Ho 85%"}, {"frequency_cm-1": 84, "symmetry": "B2 (∥ b)", "relative_intensity": 0, "raman_active": true, "kinetic_energy": "Cs 59%, Ho 37%"}, {"frequency_cm-1": 85, "symmetry": "B1 (∥ c)", "relative_intensity": 5, "raman_active": true, "kinetic_energy": "Ho 53%, Cs 36%"}, {"frequency_cm-1": 86, "symmetry": "B3 (∥ a)", "relative_intensity": 1, "raman_active": true, "kinetic_energy": "Ho 87%"}, {"frequency_cm-1": 87, "symmetry": "B1 (∥ c)", "relative_intensity": 3, "raman_active": true, "kinetic_energy": "Ho 58%, Cs 33%"}, {"frequency_cm-1": 89, "symmetry": "A", "relative_intensity": null, "raman_active": true, "kinetic_energy": "Ho 75%, S 18%"}, {"frequency_cm-1": 89, "symmetry": "B2 (∥ b)", "relative_intensity": 0, "raman_active": true, "kinetic_energy": "Ho 71%, S 17%"}, {"frequency_cm-1": 103, "symmetry": "B2 (∥ b)", "relative_intensity": 26, "raman_active": true, "kinetic_energy": "S 68%, Ho 24%", "motion": "stretches Ho–S"}, {"frequency_cm-1": 104, "symmetry": "A", "relative_intensity": null, "raman_active": true, "kinetic_energy": "S 66%, Ho 23%", "motion": "stretches Ho–S"}, {"frequency_cm-1": 128, "symmetry": "B3 (∥ a)", "relative_intensity": 0, "raman_active": true, "kinetic_energy": "S 68%, Si 22%", "motion": "shifts SiS₄ groups"}, {"frequency_cm-1": 128, "symmetry": "B1 (∥ c)", "relative_intensity": 0, "raman_active": true, "kinetic_energy": "S 68%, Si 22%", "motion": "shifts SiS₄ groups"}, {"frequency_cm-1": 137, "symmetry": "B2 (∥ b)", "relative_intensity": 6, "raman_active": true, "kinetic_energy": "S 80%"}, {"frequency_cm-1": 137, "symmetry": "A", "relative_intensity": null, "raman_active": true, "kinetic_energy": "S 80%"}, {"frequency_cm-1": 145, "symmetry": "A", "relative_intensity": null, "raman_active": true, "kinetic_energy": "S 77%, Ho 16%", "motion": "stretches Ho–S"}, {"frequency_cm-1": 146, "symmetry": "B2 (∥ b)", "relative_intensity": 0, "raman_active": true, "kinetic_energy": "S 77%, Ho 16%", "motion": "stretches Ho–S"}, {"frequency_cm-1": 148, "symmetry": "B1 (∥ c)", "relative_intensity": 7, "raman_active": true, "kinetic_energy": "S 44%, Ho 39%, Si 17%"}, {"frequency_cm-1": 150, "symmetry": "B3 (∥ a)", "relative_intensity": 53, "raman_active": true, "kinetic_energy": "S 55%, Ho 35%", "motion": "stretches Ho–S"}, {"frequency_cm-1": 152, "symmetry": "B3 (∥ a)", "relative_intensity": 0, "raman_active": true, "kinetic_energy": "S 97%", "motion": "turns SiS₄ groups"}, {"frequency_cm-1": 153, "symmetry": "B1 (∥ c)", "relative_intensity": 0, "raman_active": true, "kinetic_energy": "S 97%", "motion": "turns SiS₄ groups"}, {"frequency_cm-1": 154, "symmetry": "B1 (∥ c)", "relative_intensity": 5, "raman_active": true, "kinetic_energy": "S 72%, Ho 19%", "motion": "stretches Ho–S"}, {"frequency_cm-1": 159, "symmetry": "B3 (∥ a)", "relative_intensity": 1, "raman_active": true, "kinetic_energy": "S 75%", "motion": "turns SiS₄ groups"}, {"frequency_cm-1": 159, "symmetry": "B2 (∥ b)", "relative_intensity": 5, "raman_active": true, "kinetic_energy": "S 73%, Si 22%"}, {"frequency_cm-1": 159, "symmetry": "A", "relative_intensity": null, "raman_active": true, "kinetic_energy": "S 72%, Si 23%"}, {"frequency_cm-1": 168, "symmetry": "B1 (∥ c)", "relative_intensity": 5, "raman_active": true, "kinetic_energy": "S 64%, Ho 23%", "motion": "stretches Ho–S"}, {"frequency_cm-1": 173, "symmetry": "B3 (∥ a)", "relative_intensity": 14, "raman_active": true, "kinetic_energy": "S 51%, Ho 27%, Si 22%"}, {"frequency_cm-1": 178, "symmetry": "B2 (∥ b)", "relative_intensity": 6, "raman_active": true, "kinetic_energy": "S 74%", "motion": "stretches Ho–S"}, {"frequency_cm-1": 178, "symmetry": "A", "relative_intensity": null, "raman_active": true, "kinetic_energy": "S 74%", "motion": "stretches Ho–S"}, {"frequency_cm-1": 189, "symmetry": "A", "relative_intensity": null, "raman_active": true, "kinetic_energy": "S 89%", "motion": "stretches Ho–S"}, {"frequency_cm-1": 189, "symmetry": "B2 (∥ b)", "relative_intensity": 5, "raman_active": true, "kinetic_energy": "S 89%", "motion": "stretches Ho–S"}, {"frequency_cm-1": 194, "symmetry": "B3 (∥ a)", "relative_intensity": 0, "raman_active": true, "kinetic_energy": "S 99%", "motion": "turns SiS₄ groups"}, {"frequency_cm-1": 195, "symmetry": "B1 (∥ c)", "relative_intensity": 0, "raman_active": true, "kinetic_energy": "S 99%", "motion": "turns SiS₄ groups"}, {"frequency_cm-1": 207, "symmetry": "A", "relative_intensity": null, "raman_active": true, "kinetic_energy": "S 93%", "motion": "bends SiS₄ groups"}, {"frequency_cm-1": 208, "symmetry": "B2 (∥ b)", "relative_intensity": 3, "raman_active": true, "kinetic_energy": "S 93%", "motion": "bends SiS₄ groups"}, {"frequency_cm-1": 226, "symmetry": "B1 (∥ c)", "relative_intensity": 0, "raman_active": true, "kinetic_energy": "S 97%", "motion": "bends SiS₄ groups"}, {"frequency_cm-1": 226, "symmetry": "B3 (∥ a)", "relative_intensity": 2, "raman_active": true, "kinetic_energy": "S 96%", "motion": "bends SiS₄ groups"}, {"frequency_cm-1": 229, "symmetry": "A", "relative_intensity": null, "raman_active": true, "kinetic_energy": "S 90%", "motion": "bends SiS₄ groups"}, {"frequency_cm-1": 229, "symmetry": "B2 (∥ b)", "relative_intensity": 12, "raman_active": true, "kinetic_energy": "S 90%", "motion": "bends SiS₄ groups"}, {"frequency_cm-1": 242, "symmetry": "B3 (∥ a)", "relative_intensity": 0, "raman_active": true, "kinetic_energy": "S 90%", "motion": "bends SiS₄ groups"}, {"frequency_cm-1": 242, "symmetry": "B1 (∥ c)", "relative_intensity": 0, "raman_active": true, "kinetic_energy": "S 89%", "motion": "bends SiS₄ groups"}, {"frequency_cm-1": 254, "symmetry": "A", "relative_intensity": null, "raman_active": true, "kinetic_energy": "S 94%", "motion": "bends SiS₄ groups"}, {"frequency_cm-1": 254, "symmetry": "B2 (∥ b)", "relative_intensity": 8, "raman_active": true, "kinetic_energy": "S 94%", "motion": "bends SiS₄ groups"}, {"frequency_cm-1": 264, "symmetry": "B1 (∥ c)", "relative_intensity": 9, "raman_active": true, "kinetic_energy": "S 90%", "motion": "bends SiS₄ groups"}, {"frequency_cm-1": 268, "symmetry": "B3 (∥ a)", "relative_intensity": 5, "raman_active": true, "kinetic_energy": "S 91%", "motion": "bends SiS₄ groups"}, {"frequency_cm-1": 278, "symmetry": "A", "relative_intensity": null, "raman_active": true, "kinetic_energy": "S 91%", "motion": "bends SiS₄ groups"}, {"frequency_cm-1": 278, "symmetry": "B2 (∥ b)", "relative_intensity": 9, "raman_active": true, "kinetic_energy": "S 91%", "motion": "bends SiS₄ groups"}, {"frequency_cm-1": 281, "symmetry": "B1 (∥ c)", "relative_intensity": 0, "raman_active": true, "kinetic_energy": "S 91%", "motion": "bends SiS₄ groups"}, {"frequency_cm-1": 281, "symmetry": "B3 (∥ a)", "relative_intensity": 31, "raman_active": true, "kinetic_energy": "S 91%", "motion": "bends SiS₄ groups"}, {"frequency_cm-1": 294, "symmetry": "A", "relative_intensity": null, "raman_active": true, "kinetic_energy": "S 90%", "motion": "bends SiS₄ groups"}, {"frequency_cm-1": 295, "symmetry": "B2 (∥ b)", "relative_intensity": 0, "raman_active": true, "kinetic_energy": "S 90%", "motion": "bends SiS₄ groups"}, {"frequency_cm-1": 299, "symmetry": "B1 (∥ c)", "relative_intensity": 7, "raman_active": true, "kinetic_energy": "S 89%", "motion": "bends SiS₄ groups"}, {"frequency_cm-1": 302, "symmetry": "B3 (∥ a)", "relative_intensity": 7, "raman_active": true, "kinetic_energy": "S 89%", "motion": "bends SiS₄ groups"}, {"frequency_cm-1": 408, "symmetry": "A", "relative_intensity": null, "raman_active": true, "kinetic_energy": "S 100%", "motion": "stretches Si–S symmetrically"}, {"frequency_cm-1": 408, "symmetry": "B2 (∥ b)", "relative_intensity": 0, "raman_active": true, "kinetic_energy": "S 100%", "motion": "stretches Si–S symmetrically"}, {"frequency_cm-1": 411, "symmetry": "B1 (∥ c)", "relative_intensity": 0, "raman_active": true, "kinetic_energy": "S 100%", "motion": "stretches Si–S symmetrically"}, {"frequency_cm-1": 411, "symmetry": "B3 (∥ a)", "relative_intensity": 0, "raman_active": true, "kinetic_energy": "S 100%", "motion": "stretches Si–S symmetrically"}, {"frequency_cm-1": 501, "symmetry": "A", "relative_intensity": null, "raman_active": true, "kinetic_energy": "Si 61%, S 39%", "motion": "stretches Si–S antisymmetrically"}, {"frequency_cm-1": 501, "symmetry": "B2 (∥ b)", "relative_intensity": 100, "raman_active": true, "kinetic_energy": "Si 61%, S 39%", "motion": "stretches Si–S antisymmetrically"}, {"frequency_cm-1": 504, "symmetry": "B1 (∥ c)", "relative_intensity": 5, "raman_active": true, "kinetic_energy": "Si 61%, S 39%", "motion": "stretches Si–S antisymmetrically"}, {"frequency_cm-1": 505, "symmetry": "B3 (∥ a)", "relative_intensity": 0, "raman_active": true, "kinetic_energy": "Si 61%, S 39%", "motion": "stretches Si–S antisymmetrically"}, {"frequency_cm-1": 539, "symmetry": "A", "relative_intensity": null, "raman_active": true, "kinetic_energy": "Si 63%, S 37%", "motion": "stretches Si–S antisymmetrically"}, {"frequency_cm-1": 540, "symmetry": "B2 (∥ b)", "relative_intensity": 8, "raman_active": true, "kinetic_energy": "Si 63%, S 37%", "motion": "stretches Si–S antisymmetrically"}, {"frequency_cm-1": 547, "symmetry": "B1 (∥ c)", "relative_intensity": 24, "raman_active": true, "kinetic_energy": "Si 62%, S 38%", "motion": "stretches Si–S antisymmetrically"}, {"frequency_cm-1": 550, "symmetry": "B3 (∥ a)", "relative_intensity": 96, "raman_active": true, "kinetic_energy": "Si 63%, S 36%", "motion": "stretches Si–S antisymmetrically"}, {"frequency_cm-1": 564, "symmetry": "A", "relative_intensity": null, "raman_active": true, "kinetic_energy": "Si 66%, S 34%", "motion": "stretches Si–S antisymmetrically"}, {"frequency_cm-1": 565, "symmetry": "B1 (∥ c)", "relative_intensity": 30, "raman_active": true, "kinetic_energy": "Si 66%, S 34%", "motion": "stretches Si–S antisymmetrically"}, {"frequency_cm-1": 569, "symmetry": "B2 (∥ b)", "relative_intensity": 1, "raman_active": true, "kinetic_energy": "Si 66%, S 34%", "motion": "stretches Si–S antisymmetrically"}, {"frequency_cm-1": 572, "symmetry": "B3 (∥ a)", "relative_intensity": 32, "raman_active": true, "kinetic_energy": "Si 63%, S 37%", "motion": "stretches Si–S antisymmetrically"}]}, "ground_state": {"method": "r²SCAN+rVV10", "program": "our DFT code", "energy_above_hull_meV_per_atom": 0, "magnetic_order_without_4f_moments": "none"}, "notes_on_the_results": {"notes": ["The second strongest line, at 550 cm⁻¹, is 96% as strong as the strongest, so a small error could make them change places.", "The Born charges, as means over directions and each element's atoms, are 1.44 for Cs, 3.33 for Ho, 2.37 for Si and −1.79 for S. A line's dipole needn't follow from the mean Born charges, since their principal values run from 1.16 to 1.90 for Cs, from 2.18 to 4.24 for Ho, from 1.51 to 3.05 for Si and from −2.43 to −1.12 for S.", "The lowest vibration at Γ, at 19 cm⁻¹, is too near zero to tell whether the crystal would distort.", "The remaining notes are on the crystal's structure and ground state.", "An estimate puts this formula's other structure higher. It rests on a stored DFT result in our DFT code's r²SCAN, shifted by a fit to the scale of our DFT code's r²SCAN+rVV10. Only the shift depends on a structure that a learned potential relaxed."]}, "run_times": {"this_property": ["Our DFT code, r²SCAN+rVV10 finite-difference Γ-point phonons with their ground state (28 atoms, 12 k-points): 32 min on 16 vCPUs (AMD EPYC).", "Our DFT code, r²SCAN DFPT permittivity and Born charges with their ground state (28 atoms, 12 k-points, 72-point k-mesh for the field's response in a reduced basis): 4.2 min on 16 vCPUs (AMD EPYC).", "Together these used 9.7 vCPU-hours."]}}